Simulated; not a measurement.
{"formula": "KBaNpO4", "space_group": "I4mm", "property": "effective masses", "method": {"name": "r²SCAN without spin–orbit coupling or phonons, as the bare bands' conductivity masses, averaged over each edge's carriers at 300 K", "program": "The DFT code and BoltzTraP2 26.3.1", "known_error": "We have no test on magnets or on bands as narrow as its electrons', whose masses depend strongly on the functional, and whose real carriers often hop as small polarons."}, "notes": ["A carrier's mass is the harmonic mean over directions.", "The distance to the next band is the least at one k-point, among the states within 0.1 eV of the edge.", "The masses are averaged over magnetic domains.", "A density-of-states mass is that of one band with both spins which would hold as many carriers.", "The moments are held in their order, which a real crystal may have lost at 300 K. Another order, even of nearly the same energy, can halve or double a heavy mass.", "Values are capped at 50 mₑ. A heavier mass is only rough, and the interpolation's noise can make it far too light.", "In reality an actinide's 5f bands are much changed by spin–orbit coupling and by correlation, which are left out, so the figures for any edge that is made of them are only a rough guide.", "Coordinates of k are in the reciprocal axes of the conventional cell.", "The remaining notes are on the crystal's structure and ground state.", "A partly filled 5f shell has several states in r²SCAN, and a calculation can end in one that is up to 0.1 eV per atom above the lowest, with another gap and another ranking of the magnetic orders.", "The ground state's moments on neptunium are the spins alone, without the orbital moments that spin–orbit coupling brings. The real moments on neptunium, and their order, may be quite different, or they may vanish.", "r²SCAN puts the filled 5f levels of neptunium too high and the empty ones too low, so the real gap may be much wider than r²SCAN's, as it was by 1.5 to 2 eV in our tests of three dioxides.", "With spin–orbit coupling a gap in r²SCAN is usually too narrow, so it needn't be nearer the real one than the gap without.", "r²SCAN can choose the wrong magnetic order, or give one to a crystal that really has none."], "caution": "Some of these results are doubtful; see the notes after them.", "values": {"electron_mass_mₑ": 3.6, "electron_masses_by_direction_mₑ": {"in the ab plane": 2.4, "along c": "over 50"}, "electron_density_of_states_mass_mₑ": 3.7, "effective_density_of_conduction_states_at_300_K_per_cm3": 1.8e+20, "conduction_bottom_at": "zone-boundary point k = (0.5, 0.5, 0)", "distance_to_the_next_conduction_band_of_its_spin_eV": 0.06, "distance_to_the_conduction_bottom_of_the_other_spin_eV": 0.41, "hole_mass_mₑ": 2.6, "hole_masses_by_direction_mₑ": {"in the ab plane": 1.8, "along c": "over 50"}, "hole_density_of_states_mass_mₑ": 2.6, "effective_density_of_valence_states_at_300_K_per_cm3": 1e+20, "valence_top_at": "Γ", "distance_to_the_next_valence_band_of_its_spin_eV": 0.74, "distance_to_the_valence_top_of_the_other_spin_eV": 2.27}, "structure": {"cell": {"a": 4.412, "c": 13.104}, "sites": [["K", "2a", 0, 0, 0], ["Ba", "2a", 0, 0, 0.2911], ["Np", "2a", 0, 0, 0.6425], ["O", "2a", 0, 0, 0.4897], ["O", "2a", 0, 0, 0.7974], ["O", "4b", 0, 0.5, 0.1539]], "relaxed_in": "r²SCAN", "starting_structure": "a calculated one from the Alexandria database"}, "ground_state": {"method": "r²SCAN", "program": "dft", "energy_above_hull_meV_per_atom": 0, "magnetic_order": "ferromagnetic", "kind_of_order_is_decided_in_this_method": false}, "notes_on_the_results": {"notes": ["Electrons, whose edge lies at the zone-boundary point k = (0.5, 0.5, 0): 2.39 mₑ in the ab plane and 1200 along c, with a harmonic mean of 3.58. Their density-of-states mass, that of one band with both spins which would hold as many carriers as all their valleys do, is 3.71 mₑ. At the edge's own wavevector, the next band of its spin lies 0.17 eV higher. Among the states within 0.1 eV of the edge, that vertical distance falls to about 0.06 eV. The other spin's edge lies about 0.41 eV higher.", "Holes, whose edge lies at Γ: 1.77 mₑ in the ab plane and 130 along c, with a harmonic mean of 2.64. Their density-of-states mass, that of one band with both spins which would hold as many carriers as all their valleys do, is 2.57 mₑ. At the edge's own wavevector, the next band of its spin lies 0.83 eV lower. Among the states within 0.1 eV of the edge, that vertical distance falls to about 0.74 eV. The other spin's edge lies about 2.27 eV lower.", "The gap of these bands, 0.62 eV, is well under HSE06's, 2.60, so their edges may be other states than the real ones, or have other shapes.", "The remaining notes are on the crystal's structure and ground state.", "The magnetic order is undecided, since the lowest states are too close to rank with confidence.", "The gap depends on the order: in r²SCAN and on the same k-points, another state, with opposed spins and no net moment, has a gap that is 0.31 eV wider.", "A distortion to a lower symmetry strains the crystal by up to 0.4% and shifts atoms by up to 0.05 Å, which is averaged out in the structure that is given."]}, "run_times": {"this_property": ["r²SCAN single point with band energies, 5 runs (7 atoms, 288 k-points, spin-polarised): from 64 s (bands at 256 k-points) to 74 s (bands at 320 k-points) on 16 vCPUs (Intel Xeon), summing to 5.7 min.", "r²SCAN single point with band energies (7 atoms, 288 k-points, bands at 1 k-point, spin-polarised): 3.0 min on 4 vCPUs (Intel Xeon).", "BoltzTraP2, band interpolation and Boltzmann transport (7 atoms, 6 bands, 620 irreducible k-points): 8 s on 4 vCPUs (Intel Xeon).", "Together these used 1.7 vCPU-hours."]}}